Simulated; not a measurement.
{"formula": "La3Zn3Ge2SbO14", "space_group": "P321", "property": "Raman spectrum", "method": {"name": "harmonic modes at Γ, from force constants, Born charges and Raman tensors by perturbation theory in r²SCAN, with Placzek's formula for a powder's areas at 532 nm and 300 K, off resonance", "program": "The DFT code, with our own scripts for the modes, their symmetries and their areas", "known_error": "In our tests on 40 insulators, half of 110 measured Raman lines were met within 1.4%, and nine in ten within 7%; none of those crystals had an imaginary mode at Γ."}, "notes": ["Strongest means of largest area. Widths aren't calculated, and a narrow line may stand taller.", "Only a few kinds of bond are examined in naming a mode's motion, so it may also stretch others.", "Stability away from Γ wasn't calculated.", "The values leave out spin–orbit coupling.", "The remaining notes are on the crystal's structure and ground state.", "The gap in r²SCAN is typically 20 to 30% too narrow, by our tests."], "caution": "Some of these results are doubtful; see the notes after them.", "values": {"lines_allowed_by_symmetry": 32, "strongest_line_cm-1": null, "strongest_line_percent_of_area": null, "strongest_line_efficiency_1e-9_per_cm_per_sr": null, "total_efficiency_1e-9_per_cm_per_sr": null, "lines": [{"frequency_cm-1": 84, "symmetry": "E", "area_percent_of_strongest": null, "kinetic_energy_and_motion": "La 58%, Zn 22%"}, {"frequency_cm-1": 90, "symmetry": "E", "area_percent_of_strongest": null, "kinetic_energy_and_motion": "La 61%, Zn 18%"}, {"frequency_cm-1": 105, "symmetry": "E", "area_percent_of_strongest": null, "kinetic_energy_and_motion": "La 38%, Zn 18%, O 18%"}, {"frequency_cm-1": 112, "symmetry": "E", "area_percent_of_strongest": null, "kinetic_energy_and_motion": "Zn 33%, La 26%, Ge 22%"}, {"frequency_cm-1": 115, "symmetry": "A1", "area_percent_of_strongest": null, "kinetic_energy_and_motion": "La 72%, Zn 17%"}, {"frequency_cm-1": 149, "symmetry": "A1", "area_percent_of_strongest": null, "kinetic_energy_and_motion": "O 57%, Ge 32%"}, {"frequency_cm-1": 151, "symmetry": "E", "area_percent_of_strongest": null, "kinetic_energy_and_motion": "O 51%, Zn 21%"}, {"frequency_cm-1": 171, "symmetry": "E", "area_percent_of_strongest": null, "kinetic_energy_and_motion": "O 39%, Ge 29%, La 23%"}, {"frequency_cm-1": 182, "symmetry": "E", "area_percent_of_strongest": null, "kinetic_energy_and_motion": "O 38%, La 21%, Zn 19%"}, {"frequency_cm-1": 188, "symmetry": "A1", "area_percent_of_strongest": null, "kinetic_energy_and_motion": "Zn 55%, O 23%, La 21%"}, {"frequency_cm-1": 214, "symmetry": "E", "area_percent_of_strongest": null, "kinetic_energy_and_motion": "Zn 68%, O 23%"}, {"frequency_cm-1": 219, "symmetry": "A1", "area_percent_of_strongest": null, "kinetic_energy_and_motion": "O 70%, Ge 26%"}, {"frequency_cm-1": 220, "symmetry": "E", "area_percent_of_strongest": null, "kinetic_energy_and_motion": "O 70%, Zn 23%"}, {"frequency_cm-1": 248, "symmetry": "E", "area_percent_of_strongest": null, "kinetic_energy_and_motion": "O 66%, Zn 21%"}, {"frequency_cm-1": 269, "symmetry": "A1", "area_percent_of_strongest": null, "kinetic_energy_and_motion": "O 81%"}, {"frequency_cm-1": 273, "symmetry": "E", "area_percent_of_strongest": null, "kinetic_energy_and_motion": "O 93%"}, {"frequency_cm-1": 292, "symmetry": "E", "area_percent_of_strongest": null, "kinetic_energy_and_motion": "O 62%, Sb 23%"}, {"frequency_cm-1": 325, "symmetry": "E", "area_percent_of_strongest": null, "kinetic_energy_and_motion": "O 71%, Ge 20%"}, {"frequency_cm-1": 353, "symmetry": "E", "area_percent_of_strongest": null, "kinetic_energy_and_motion": "O 83%"}, {"frequency_cm-1": 408, "symmetry": "E", "area_percent_of_strongest": null, "kinetic_energy_and_motion": "O 90%"}, {"frequency_cm-1": 433, "symmetry": "E", "area_percent_of_strongest": null, "kinetic_energy_and_motion": "O 89%"}, {"frequency_cm-1": 455, "symmetry": "E", "area_percent_of_strongest": null, "kinetic_energy_and_motion": "O 97%"}, {"frequency_cm-1": 470, "symmetry": "A1", "area_percent_of_strongest": null, "kinetic_energy_and_motion": "O 84%"}, {"frequency_cm-1": 548, "symmetry": "E", "area_percent_of_strongest": null, "kinetic_energy_and_motion": "O 95%"}, {"frequency_cm-1": 572, "symmetry": "E", "area_percent_of_strongest": null, "kinetic_energy_and_motion": "O 88%"}, {"frequency_cm-1": 597, "symmetry": "A1", "area_percent_of_strongest": null, "kinetic_energy_and_motion": "O 98%"}, {"frequency_cm-1": 656, "symmetry": "E", "area_percent_of_strongest": null, "kinetic_energy_and_motion": "O 93%"}, {"frequency_cm-1": 670, "symmetry": "A1", "area_percent_of_strongest": null, "kinetic_energy_and_motion": "O 99%"}, {"frequency_cm-1": 716, "symmetry": "E", "area_percent_of_strongest": null, "kinetic_energy_and_motion": "O 85%; stretches Ge–O"}, {"frequency_cm-1": 726, "symmetry": "A1", "area_percent_of_strongest": null, "kinetic_energy_and_motion": "O 89%; stretches Ge–O"}, {"frequency_cm-1": 749, "symmetry": "E", "area_percent_of_strongest": null, "kinetic_energy_and_motion": "O 85%; stretches Ge–O"}, {"frequency_cm-1": 782, "symmetry": "A1", "area_percent_of_strongest": null, "kinetic_energy_and_motion": "O 93%; stretches Ge–O"}], "optical_modes_by_where_symmetry_allows_them": {"Raman": "10A1", "infrared": "12A2", "Raman and infrared": "22E"}, "mean_electronic_permittivity": 3.73}, "structure": {"cell": {"a": 8.328, "c": 5.238}, "sites": [["La", "3e", 0.4213, 0, 0], ["Zn", "3f", 0.7633, 0, 0.5], ["Ge", "2d", "1/3", "2/3", 0.5502], ["Sb", "1a", 0, 0, 0], ["O", "2d", "1/3", "2/3", 0.2169], ["O", "6g", 0.0837, 0.2238, 0.2192], ["O", "6g", 0.1516, 0.6811, 0.6994]], "relaxed_in": "r²SCAN", "starting_structure": "a measured one from the Crystallography Open Database"}, "ground_state": {"method": "r²SCAN", "program": "dft", "energy_above_hull_meV_per_atom": 3, "magnetic_order": "none"}, "notes_on_the_results": {"notes": ["By the unsettled areas, the line of largest area, at 782 cm⁻¹ and of symmetry A1, has an efficiency of 51.6 × 10⁻⁹ per cm and steradian, and 12% of the area of all the transverse lines. Together, they have 415 × 10⁻⁹ per cm and steradian.", "The line at 273 cm⁻¹ is 91% as strong as the strongest, so a small error could make them change places.", "No strongest line or area counts as a value, since the structure is unstable as calculated.", "In the vibration at 782 cm⁻¹, with the largest move of an atom taken as 0.1 Å, the first-order changes of length include −0.03 to +0.11 Å for Ge–O (1.75 to 1.76 Å long), −0.07 to −0.01 Å for Zn–O (1.91 to 2.00 Å long, and changing most at 2.00) and −0.02 to +0.01 Å for La–O (2.38 to 2.74 Å long, and changing most at 2.45).", "For the three strongest lines by the unsettled areas, the sites with at least 15% of the kinetic energy are: O3 (92%) in the A1 line at 782 cm⁻¹; O1 (44%), O3 (27%) and O2 (22%) in the E line at 273 cm⁻¹; O2 (98%) in the A1 line at 670 cm⁻¹. An element's sites are numbered in the structure's order.", "An imaginary frequency means that in r²SCAN the crystal would distort along that vibration. Moving the atoms along the vibration at 57i cm⁻¹ would lower the space group to P3.", "Polar modes are given at their transverse frequencies, with only the Raman area that is scattered within about 15 cm⁻¹ of those. Their longitudinal and oblique waves scatter at other frequencies, up to 794 cm⁻¹, and are left out of the lines, the total and the shares.", "An imaginary mode, A2 at 57i cm⁻¹, isn't Raman-active, and so isn't among the lines.", "The remaining notes are on the crystal's structure and ground state.", "The crystal's relaxation began in space group C2 with 23 atoms in the primitive cell, and ended within 0.03 Å of the higher symmetry of space group P321."]}, "run_times": {"this_property": ["r²SCAN DFPT Γ-point phonons, permittivity and Born charges with their ground state (23 atoms, 32 k-points, further k-points of its own for the field's response): 85 s on 16 vCPUs (AMD EPYC).", "r²SCAN DFPT Raman tensors and χ⁽²⁾ with their ground state (23 atoms, 12 k-points, 45-point k-mesh for the density and further k-points of its own for the field's response): 2.9 min on 16 vCPUs (AMD EPYC).", "Together these used 69 vCPU-minutes."]}}